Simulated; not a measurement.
{"formula": "VF4", "space_group": "C2/m", "property": "orbital make-up of the electronic states", "method": {"name": "r²SCAN+U+rVV10 (U = 1 eV on V), with Löwdin's projections of the states", "program": "our DFT code", "known_error": "In our tests on eleven compounds of Cr to Ni, VASP's U, which acts on other orbitals than our DFT code's, gave the d states 1 to 9 points more of the valence edge, in one made the lowest empty state another band's, and moved the d states' centre up by up to 0.4 eV and the anion's p down by up to 0.6 in the five where those were compared, while another choice of orbitals often changes a share by 10 to 60% of itself."}, "notes": ["Our DFT code projects the states on free atoms' orbitals, made orthogonal by Löwdin's method, and our own script averages over energy, so counts and shares are approximate.", "A shell's centre is the mean energy of the middle 80% of its filled states, over all its element's atoms, and its marks are the means around their 10% and 90% points. Its count includes its share of the bonds, so a formally empty shell has one too.", "What a shell has below the lowest energy that is counted, as in the 2s bands of N, O and F, is left out, so its count can be short.", "Energies are from the valence-band top, and states are counted down to −12 eV. A shell may have gaps between its marks, so its centre is a mean and needn't be a level. Weight in a distant band can pull a mark far out, and the centre too.", "The U lowers the filled states of the shell that it acts on and raises the empty ones, so these figures depend on its size.", "The shares of the highest filled and the lowest empty state are means over any states that are degenerate with them. Those within 0.3 eV can differ, since a flatter band nearby can outweigh that state.", "The rest of the states lies in shells that aren't named, such as most elements' outer s, or in no orbital, as between the atoms. Most metals' empty p shells aren't projected on, so their neighbours' counts and shares take in part of that weight.", "The remaining notes are on the crystal's structure and ground state.", "In our tests on five chlorides and bromides, the gap in r²SCAN with a U was up to 1.5 eV too narrow. We have tested no fluoride, whose gap may be several eV too narrow.", "r²SCAN+U+rVV10 can choose the wrong magnetic order, or give one to a crystal that really has none.", "A U can give moments to a compound with one d electron that really has none, as it does the metal SrVO₃, and VO₂, whose ions really pair."], "caution": "The crystal's structure or ground state is in some doubt; see the notes after the results.", "structure": {"cell": {"a": 9.806, "b": 3.018, "c": 4.617, "beta": 116.52}, "sites": [["V", "2a", 0, 0, 0], ["F", "4i", 0.1174, 0, 0.4125], ["F", "4i", 0.3882, 0, 0.051]], "relaxed_in": "r²SCAN+U+rVV10 (U = 1 eV on V)", "starting_structure": "a calculated one from the Materials Project"}, "values": {"filled_shells": {"V 3d": {"electrons_per_atom": 2.7, "centre_eV": -3.47, "lower_mark_eV": -5.5, "upper_mark_eV": -0.1}, "F 2p": {"electrons_per_atom": 5.5, "centre_eV": -3.6, "lower_mark_eV": -5.3, "upper_mark_eV": -2.2}}, "shares_within_0.3_eV_of_the_valence_band_top_percent": {"V 3d": 78, "F 2p": 20, "the rest": 2}, "shares_within_0.3_eV_of_the_conduction_band_bottom_percent": {"V 3d": 76, "F 2p": 22, "the rest": 2}, "shares_of_the_highest_filled_state_percent": {"V 3d": 74, "F 2p": 23, "the rest": 2}, "shares_of_the_lowest_empty_state_percent": {"V 3d": 76, "F 2p": 22, "the rest": 2}, "other_spins_edge_below_the_valence_band_top_eV": 2.02, "other_spins_edge_above_the_conduction_band_bottom_eV": 0.72, "top_and_bottom_have_opposite_spins": false}, "ground_state": {"method": "r²SCAN+U+rVV10", "program": "our DFT code", "energy_above_hull_meV_per_atom": 52, "magnetic_order": "ferromagnetic", "kind_of_order_is_decided_in_this_method": false}, "notes_on_the_results": {"notes": ["The remaining notes are on the crystal's structure and ground state.", "The crystal's relaxation began in space group P2_1/c with 20 atoms in the primitive cell, and ended within 0.03 Å of the higher symmetry of space group C2/m.", "The crystal lies 52 meV per atom above another structure of this formula, a measured one (COD 1539645) in space group P2_1/c.", "The magnetic order is undecided, since the lowest states are too close to rank with confidence.", "The electrons with a U may settle in several states, and this is the lowest that a search found in this cell."]}, "run_times": {"this_property": ["Our DFT code, r²SCAN+U+rVV10 single point with density of states (20 atoms, 72 k-points, 756-point k-mesh for the density of states, spin-polarised): 1.7 min on 16 vCPUs (Intel Xeon)."]}}